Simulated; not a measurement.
{"formula": "V12MnGe3", "space_group": "Pmmm", "property": "magnetic moments under pressure", "method": {"name": "r²SCAN, from cells of slightly less and more volume with the shape and atoms relaxed, at 0 K", "program": "dft", "known_error": "In our tests of r²SCAN on three strongly magnetic metals, the net moment's fall with pressure was within 12% of the measured one in two of them, but three times too small in YFe₂, and in 29 crystals whose d ln m/d ln V was 1 or more, another meta-GGA found no magnetic order in half, and typically differed by a factor of two in the rest."}, "notes": ["The remaining notes are on the crystal's structure and ground state.", "r²SCAN can give a metal moments that are too large, or that the real one lacks, and can choose the wrong order."], "values": {"log_moment_slope_with_log_volume": 5.8, "hydrostatic_bulk_modulus_GPa": 180}, "structure": {"cell": {"a": 4.724, "b": 4.716, "c": 9.444}, "sites": [["V", "2m", 0, 0.2552, 0], ["V", "2n", 0, 0.2483, 0.5], ["V", "2s", 0.5, 0, 0.1183], ["V", "2s", 0.5, 0, 0.3709], ["V", "4x", 0.2567, 0.5, 0.246], ["Mn", "1f", 0.5, 0.5, 0], ["Ge", "1h", 0.5, 0.5, 0.5], ["Ge", "2q", 0, 0, 0.2506]], "relaxed_in": "r²SCAN", "starting_structure": "a calculated one from the Alexandria database"}, "ground_state": {"method": "r²SCAN", "program": "dft", "energy_above_hull_meV_per_atom": 10, "magnetic_order": "ferrimagnetic"}, "notes_on_the_results": {"notes": ["With 2% less and more volume (steps of 0.02 in ln V), and the shape and atoms relaxed, in the same magnetic order, the pressure changes by +3.74 and −3.46 GPa, which is a bulk modulus of 180 GPa. Each 1% of volume changes a by 0.34%, b by 0.32% and c by 0.34%.", "The integral of the spin density's size, which is 0.34 μB per atom, changes by −12.50% when squeezed and by +10.69% when stretched, so d ln m/d ln V is 5.80. The net moment changes by −0.067 and +0.036 μB per formula unit."]}, "run_times": {"this_property": ["r²SCAN relaxation in a fixed cell, 6 runs (16 atoms, 448 k-points, spin-polarised): from 65 s (3 steps) to 2.4 min (4 steps) on 16 vCPUs, summing to 9.8 min."]}}